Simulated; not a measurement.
{"formula": "KTl2UBr6", "space_group": "R3", "property": "band gap", "method": {"name": "HSE06, without phonons or spin–orbit coupling", "program": "dft", "known_error": "We have no test on such magnets, and in our tests on four magnetic dioxides of actinides HSE06 missed the measured gap by 0.3 eV on average."}, "notes": ["The least direct gap is taken within one spin.", "Spin–orbit coupling, which is left out, may narrow this gap.", "In our tests on 202 insulators with thallium, it took 0.15 eV off the gap in the median, and up to 1.0.", "Coordinates of k are in the reciprocal axes of the conventional cell.", "The remaining notes are on the crystal's structure and ground state.", "The ground state's moments on uranium are the spins alone, without the orbital moments that spin–orbit coupling brings. The real moments on uranium, and their order, may be quite different, or they may vanish.", "r²SCAN+U can choose the wrong magnetic order, or give one to a crystal that really has none."], "caution": "The crystal's structure or ground state is in some doubt; see the notes after the results.", "values": {"band_gap_eV": 3.04, "gap_type": "indirect, but nearly direct", "valence_top_at": "Γ", "conduction_bottom_at": "zone-boundary point k = (0.5, 0, 0.5)", "least_direct_gap_eV": 3.07, "least_direct_gap_at": "zone-boundary point k = (0.5, 0, 0.5)", "band_gap_with_spin_orbit_eV": null, "sizes_of_the_largest_moments_within_atomic_spheres_μB": {"U": 2.78}}, "structure": {"cell": {"a": 8.217, "c": 20.606}, "sites": [["K", "3a", 0, 0, 0], ["Tl", "3a", 0, 0, 0.2087], ["Tl", "3a", 0, 0, 0.7178], ["U", "3a", 0, 0, 0.508], ["Br", "9b", 0.0192, 0.7329, 0.5981], ["Br", "9b", 0.0613, 0.3385, 0.101]], "relaxed_in": "r²SCAN+U (U = 1 eV on uranium)", "starting_structure": "a calculated one from the Alexandria database"}, "ground_state": {"method": "r²SCAN+U", "program": "dft", "energy_above_hull_meV_per_atom": 35, "band_gap_eV": 2.46, "band_gap_with_spin_orbit_eV": 1.82, "magnetic_order": "ferromagnetic", "kind_of_order_is_decided_in_this_method": false}, "notes_on_the_results": {"notes": ["Both edges belong to the majority spin.", "HSE06 with spin–orbit coupling isn't set up here for magnets. The change that the coupling makes in r²SCAN+U would leave a gap of 2.41 eV, but what it does to this partly filled shell there needn't hold in HSE06.", "The remaining notes are on the crystal's structure and ground state.", "The magnetic order is undecided, since the lowest states are too close to rank with confidence. The spins lie 8.2 Å or more apart and hardly couple, so they would be paramagnetic at all but the lowest temperatures.", "The gap depends on the order: in r²SCAN+U and on the same k-points, another state, with opposed spins and no net moment, has a gap that is 0.08 eV wider."]}, "run_times": {"this_property": ["HSE06 single point with band energies, 2 runs (10 atoms, 16 k-points, bands at 2 k-points, spin-polarised): 3.0 to 3.1 min each on 16 vCPUs (Intel Xeon).", "PBEsol+U single point, 2 runs (10 atoms, 9 k-points, spin-polarised): 15 to 60 s each on 4 vCPUs (Intel Xeon).", "PBEsol+U search for the lowest filling of the orbitals (10 atoms, 9 k-points, spin-polarised, light settings): 1.8 min on 4 vCPUs (Intel Xeon).", "Together these used 1.8 vCPU-hours."]}}